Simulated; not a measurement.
{"formula": "ZnSnSb2", "space_group": "I-42d", "property": "core-level shift in X-ray photoemission", "of": {"line": "Zn 2p", "reference": "zinc, in space group 194"}, "method": {"name": "r²SCAN without spin–orbit coupling, with a core electron taken out of one atom in a supercell of 64 atoms, and the valence electrons relaxed (ΔSCF). Our own script subtracts the reference crystal's result", "program": "VASP 6.6.1, with our DFT code and pydefect 0.10.1 for a charged supercell's images", "known_error": "In our tests on 31 lines of mostly covalent crystals with a gap and no oxygen or halogen, it missed the measured shifts by 0.3 eV on average, usually too high, and by about 0.9 in diamond, AlN and ZnS, while in ionic oxides most shifts were about 1 eV too high."}, "notes": ["The hole leaves the supercell charged. The screening part includes a correction of +0.10 eV for its periodic images, with the electrons' permittivity of 17.1 to 17.3 that our DFT code gives in r²SCAN.", "Counted from the valence band's top, as the known error's measurements of such crystals are too, a shift tells as much of that top as of the atom's charge. Counted from the Fermi level, as most spectra are, the line would lie higher by up to that top's real distance from the conduction band. The top is r²SCAN's, whose error differs between kinds of state, so a small shift between two crystals with unlike tops may be the functional's.", "If the valence band's top is mainly of the p states of Sb, spin–orbit coupling would raise it, and the shift with it, by tenths of an eV.", "A positive shift is a higher binding energy than the reference's. The initial-state part is from the level's depth in the ground state, and the screening part is positive where the hole is screened less well than in the reference. Satellites, vibrations and surfaces are left out.", "The level's depth is from the crystal's own cell, and the screening part from two runs of the supercell with the same settings, with the hole and without. There the hole's atom is a species of its own, and the others may have softer PAW files.", "The reference was calculated at its measured structure.", "The remaining notes are on the crystal's structure and ground state.", "With spin–orbit coupling a gap in r²SCAN+rVV10 is usually too narrow, so it needn't be nearer the real one than the gap without."], "caution": "The crystal's structure or ground state is in some doubt; see the notes after the results.", "structure": {"cell": {"a": 6.277, "c": 12.607}, "sites": [["Zn", "4a", 0, 0, 0], ["Sn", "4b", 0, 0, 0.5], ["Sb", "8d", 0.2234, 0.25, 0.125]], "relaxed_in": "r²SCAN+rVV10", "starting_structure": "a calculated one from the Materials Project"}, "values": {"binding_energy_from_the_valence_band_top_eV": 1021.79, "binding_energy_shift_eV": -0.01, "initial_state_part_eV": -0.46, "screening_part_eV": 0.45, "counted_from": "the valence band's top", "reference_counted_from": "the Fermi level"}, "ground_state": {"method": "r²SCAN+rVV10", "program": "our DFT code", "energy_above_hull_meV_per_atom": 0, "magnetic_order": "none"}, "notes_on_the_results": {"notes": ["The remaining notes are on the crystal's structure and ground state.", "In r²SCAN+rVV10, a gap as narrow as this crystal's is often half the real one, or less."]}, "run_times": {"this_property": ["Our DFT code, r²SCAN DFPT permittivity and Born charges with their ground state (8 atoms, 147 k-points, 10×10×10 k-mesh for the density and further k-points of its own for the field's response): 1.9 min on 16 vCPUs (AMD EPYC).", "pydefect, image-charge correction: 2 s on 4 vCPUs (AMD EPYC).", "Its runs, timed or not, include those on its reference."]}}